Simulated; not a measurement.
{"formula": "YZr", "space_group": "Cmcm", "property": "Bader charges", "method": {"name": "r²SCAN, with Bader's analysis of the density", "program": "our DFT code", "known_error": "In our tests on over 100 crystals, our DFT code's and VASP's mean charges of an element differed by 0.01 e in the median, and by about 0.3 e at most, in perchlorates, where our DFT code's match a calculation with all the electrons."}, "notes": ["A Bader charge is not an oxidation state: in a salt it's usually smaller, and in an alloy it also counts how the atoms share the space.", "Our own script averages the atoms' charges, and gives any maximum of the density on a bond between two like atoms of a non-metal or metalloid to those atoms.", "Electrons between the atoms, as in an electride, count as an atom's unless the density has a maximum there."], "structure": {"cell": {"a": 3.416, "b": 12.53, "c": 5.211}, "sites": [["Y", "4c", 0, 0.1734, 0.25], ["Zr", "4c", 0, 0.4485, 0.25]], "relaxed_in": "r²SCAN", "starting_structure": "a calculated one from the Alexandria database"}, "values": {"mean_charges_e": {"Y": 1.07, "Zr": -1.07}, "mean_basin_volumes_Å3": {"Y": 21.1, "Zr": 34.7}}, "ground_state": {"method": "r²SCAN", "program": "our DFT code", "energy_above_hull_meV_per_atom": 75, "magnetic_order": "none"}, "notes_on_the_results": {"notes": ["The remaining notes are on the crystal's structure and ground state.", "Another structure of this formula, one from OQMD in space group Pbcm, lies 10 meV per atom below the crystal."]}, "run_times": {"this_property": ["Our DFT code, r²SCAN single point with Bader charges (4 atoms, 1,920 k-points): 27 s on 4 vCPUs (AMD EPYC)."]}}